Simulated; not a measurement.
{"formula": "C15H21BrO", "space_group": "P2_1", "property": "Bader charges", "method": {"name": "r²SCAN+rVV10, with Bader's analysis of the density", "program": "our DFT code", "known_error": "In our tests on over 100 crystals, our DFT code's and VASP's mean charges of an element differed by 0.01 e in the median, and by about 0.3 e at most, in perchlorates, where our DFT code's match a calculation with all the electrons."}, "notes": ["Sites are numbered by element in the order of the structure's list, and are given only where an element's atoms differ by 0.05 e or more.", "A Bader charge is not an oxidation state: in a salt it's usually smaller, and in an alloy it also counts how the atoms share the space.", "Our own script averages the atoms' charges, and gives any maximum of the density on a bond between two like atoms of a non-metal or metalloid to those atoms.", "The remaining notes are on the crystal's structure and ground state.", "In a crystal of molecules, the gap in r²SCAN+rVV10 was typically 35 to 45% narrower than by G₀W₀ in our tests."], "structure": {"cell": {"a": 7.034, "b": 12.124, "c": 7.399, "beta": 91.98}, "sites": [["C", "2a", 0.0086, 0, 0.3136], ["C", "2a", 0.0331, 0.5436, 0.5021], ["C", "2a", 0.0518, 0.6722, 0.5204], ["C", "2a", 0.0908, 0.9956, 0.6481], ["C", "2a", 0.1142, 0.5527, 0.833], ["C", "2a", 0.2568, 0.5398, 0.4832], ["C", "2a", 0.2634, 0.6559, 0.571], ["C", "2a", 0.3027, 0.5908, 0.7561], ["C", "2a", 0.3221, 0.7244, 0.019], ["C", "2a", 0.3753, 0.4922, 0.6423], ["C", "2a", 0.4071, 0.2042, 0.1933], ["C", "2a", 0.4145, 0.7382, 0.5177], ["C", "2a", 0.4352, 0.6438, 0.9043], ["C", "2a", 0.4772, 0.2925, 0.3231], ["C", "2a", 0.4788, 0.0521, 0.9767], ["H", "2a", 0.0407, 0.2148, 0.3861], ["H", "2a", 0.0595, 0.0333, 0.7777], ["H", "2a", 0.0361, 0.7105, 0.3869], ["H", "2a", 0.033, 0.6222, 0.8852], ["H", "2a", 0.0692, 0.9065, 0.6588], ["H", "2a", 0.1354, 0.494, 0.9436], ["H", "2a", 0.2411, 0.0092, 0.6226], ["H", "2a", 0.2302, 0.6796, 0.1095], ["H", "2a", 0.2312, 0.7793, 0.9371], ["H", "2a", 0.2979, 0.5268, 0.3439], ["H", "2a", 0.3456, 0.4092, 0.6925], ["H", "2a", 0.3183, 0.1445, 0.2622], ["H", "2a", 0.3498, 0.8017, 0.4307], ["H", "2a", 0.3567, 0.3384, 0.3736], ["H", "2a", 0.3768, 0.0025, 0.0499], ["H", "2a", 0.4175, 0.7753, 0.1031], ["H", "2a", 0.405, 0.0875, 0.8584], ["H", "2a", 0.4107, 0.4969, 0.0699], ["H", "2a", 0.4333, 0.8514, 0.7466], ["H", "2a", 0.473, 0.9976, 0.3841], ["H", "2a", 0.4811, 0.1951, 0.5639], ["O", "2a", 0.1295, 0.931, 0.284], ["Br", "2a", 0.2181, 0.2722, 0.0168]], "relaxed_in": "r²SCAN+rVV10", "starting_structure": "a measured one from the Crystallography Open Database"}, "values": {"mean_charges_e": {"C": 0.06, "H": 0.02, "O": -1.21, "Br": -0.22}, "charges_of_unlike_sites_e": {"C1": 1.01, "C2": 0.01, "C3": -0.03, "C4": -0.01, "C5": -0.05, "C6": -0.03, "C7": 0.01, "C8": 0.02, "C9": -0.03, "C10": -0.03, "C11": -0.01, "C12": 0.0, "C13": 0.09, "C14": 0.03, "C15": -0.04, "H1": 0.0, "H2": 0.02, "H3": 0.04, "H4": 0.06, "H5": 0.02, "H6": 0.04, "H7": 0.01, "H8": 0.0, "H9": 0.01, "H10": 0.02, "H11": 0.01, "H12": 0.04, "H13": 0.06, "H14": 0.02, "H15": 0.03, "H16": 0.03, "H17": 0.01, "H18": 0.0, "H19": 0.02, "H20": 0.03, "H21": -0.01}, "mean_basin_volumes_Å3": {"C": 7.9, "H": 6.6, "O": 19.2, "Br": 35.1}}, "ground_state": {"method": "r²SCAN+rVV10", "program": "our DFT code", "energy_above_hull_meV_per_atom": 145, "magnetic_order": "none"}, "notes_on_the_results": {"notes": ["The remaining notes are on the crystal's structure and ground state.", "Its volume ends 7% smaller than in the measured structure from which it began. The calculation leaves out thermal and zero-point expansion."]}, "run_times": {"this_property": ["Our DFT code, r²SCAN+rVV10 single point with Bader charges (76 atoms, 72 k-points): 37 s on 16 vCPUs (AMD EPYC)."]}}